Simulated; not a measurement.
{"formula": "BaSr2Ag3", "space_group": "P4/mmm", "property": "plasma frequency and Fermi velocity", "method": {"name": "r²SCAN", "program": "The DFT code and BoltzTraP2 26.3.1", "known_error": "In our tests on 28 metals, its plasma frequencies missed the measured ones by 13% in the median and were mostly too high, most of all in the magnets Fe and FeSn, at 1.7 and 2.6 times the measured."}, "notes": ["BoltzTraP2 interpolated the bands from 702 irreducible k-points. The sums over the Fermi surface are at 300 K, without spin–orbit coupling. The plasma frequency is Drude's, unscreened. All electrons are taken to have one mean free path λ, which isn't calculated. Correlations that make electrons heavier are left out."], "structure": {"cell": {"a": 3.967, "c": 11.83}, "sites": [["Ba", "1a", 0, 0, 0], ["Sr", "2g", 0, 0, 0.338], ["Ag", "1d", 0.5, 0.5, 0.5], ["Ag", "2h", 0.5, 0.5, 0.1836]], "relaxed_in": "r²SCAN", "starting_structure": "a calculated one from the Alexandria database"}, "values": {"plasma_frequency_eV": 3.91, "rms_fermi_velocity_1e5_m_per_s": 4.62, "resistivity_times_mean_free_path_1e-16_ohm_m2": 16.3, "lowest_plasma_frequency_eV": 3.89, "highest_plasma_frequency_eV": 3.93, "resistivity_times_mean_free_path_along_best_axis_1e-16_ohm_m2": 16.0, "resistivity_times_mean_free_path_along_worst_axis_1e-16_ohm_m2": 17.1}, "ground_state": {"method": "r²SCAN", "program": "dft", "energy_above_hull_meV_per_atom": 55, "magnetic_order": "none"}, "notes_on_the_results": {"notes": ["The plasma frequency is 3.89 eV in the ab plane and 3.93 along c, with a root mean square of 3.91. On their own k-mesh, these sums have 0.85 states per eV and atom at the Fermi level.", "The resistivity times λ is 16.0 × 10⁻¹⁶ Ω m² in the ab plane and 17.1 along c, with a harmonic mean of 16.3."]}, "run_times": {"this_property": ["r²SCAN single point with band energies, 2 runs (6 atoms, 256 k-points): 20 s (bands at 56 k-points) and 20 s (bands at 126 k-points) on 4 vCPUs (AMD EPYC).", "r²SCAN single point with band energies, 5 runs (6 atoms, 256 k-points): from 7 s (bands at 300 k-points) to 12 s (bands at 320 k-points) on 16 vCPUs (AMD EPYC), summing to 50 s.", "BoltzTraP2, band interpolation and Boltzmann transport, 4 runs (6 atoms, 5 bands): from 7 s (56 irreducible k-points) to 12 s (702 irreducible k-points) on 4 vCPUs (AMD EPYC), summing to 36 s.", "Together these used 18 vCPU-minutes."]}}